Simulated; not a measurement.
{"formula": "KAgHgSe2", "space_group": "C2/m", "property": "refractive index and optical absorption", "method": {"name": "r²SCAN+rVV10 by independent particles, moved to HSE06's gap, without excitons, local fields, phonons or spin–orbit coupling", "program": "dft", "known_error": "In our tests on 54 crystals with direct gaps over 1.2 eV, it missed the refractive index measured below the gap by 3% on average, while Abbe numbers were about a quarter too high, and absorption near the edge was often only half the measured."}, "notes": ["The onsets share the error of HSE06's gap. In our tests on 80 compounds of Cu or Ag, HSE06 missed the measured gap by 0.35 eV on average, and was usually too narrow.", "The remaining notes are on the crystal's structure and ground state.", "r²SCAN+rVV10 puts Cu's and Ag's filled d levels too high, so such a compound's gap is typically 0.6 to 1.1 eV too narrow, and can close."], "caution": "Some of these results are doubtful; see the notes after them.", "structure": {"cell": {"a": 15.399, "b": 4.31, "c": 8.432, "beta": 99.15}, "sites": [["K", "4i", 0.2371, 0, 0.2316], ["Ag", "4i", 0.0971, 0, 0.5639], ["Hg", "4i", 0.4814, 0, 0.2169], ["Se", "4i", 0.1126, 0, 0.8826], ["Se", "4i", 0.3717, 0, 0.5945]], "relaxed_in": "r²SCAN+rVV10", "starting_structure": "a calculated one from the Alexandria database"}, "values": {"refractive_index_at_long_wavelengths": 2.61, "electronic_permittivity": 6.81, "refractive_index_at_589_nm": 2.86, "refractive_index_at_589_nm_by_polarisation": {"at 26° from c": 2.43, "at 36° from a": 2.96, "along b": 3.15}, "birefringence_at_long_wavelengths": 0.649, "birefringence_at_589_nm": 0.725, "abbe_number": null, "onset_of_direct_absorption_at_1_per_μm_eV": 0.95, "onset_above_band_gap_eV": 0.01, "onset_of_direct_absorption_at_10_per_μm_eV": 2.75, "direct_absorption_at_589_nm_per_μm": 5.9, "efficiency_of_an_ideal_solar_cell_0.5_μm_thick_by_direct_absorption_percent": 29.5}, "ground_state": {"method": "r²SCAN+rVV10", "program": "dft", "energy_above_hull_meV_per_atom": 37, "magnetic_order": "none"}, "notes_on_the_results": {"notes": ["Every transition is moved up by 0.51 eV, which makes the least direct gap 0.93 eV, as in HSE06. That is also its band gap.", "The transition across r²SCAN+rVV10's least direct gap, at Γ, is allowed: its Kane energy 2|p|²/m is 1.66 eV, as a mean over polarisations.", "Some polarisation reaches 1 per μm at 0.93 eV, and at 1.91 eV all of them do, a spread of 0.98 eV. The first polarisation lies along b and the last at 18° from a, 90° apart.", "Up to 8 eV, the mean ε₂, smoothed by 0.1 eV, has peaks of 1.5 at 1.2 eV and 8.3 at 4.9 eV.", "Light of 589 nm lies above the direct gap, so the index there is the real part of a complex one, which we haven't tested and which can change fast with the wavelength. The mean index rises by 0.1041 from 656 to 486 nm, for an Abbe number of 17.9, which doesn't count, since the crystal absorbs at or near those wavelengths.", "Sunlight (AM1.5G) offers 51.7 mA/cm² above the band gap of 0.93 eV, of which a film 500 nm thick on a mirror, with no reflection at its front, absorbs 49.6. With only the radiative loss of a perfect absorber with that gap, a film's efficiency would be 29.5%. That is as uncertain as the absorption near the edge.", "The shift exceeds the gap that it corrects, so the strength of the absorption near the edge is uncertain. If p, d or f levels of Hg form a band edge, spin–orbit coupling mixes them, which can shrink the spread between polarisations.", "The remaining notes are on the crystal's structure and ground state.", "The crystal's relaxation moved far from the starting structure."]}, "run_times": {"this_property": ["HSE06 single point with band energies (10 atoms, 80 k-points, bands at 4 k-points): 19 s on 16 vCPUs (AMD EPYC).", "HSE06 single point (10 atoms, 80 k-points): 45 s on 16 vCPUs (Intel Xeon).", "r²SCAN+rVV10 single point with independent-particle optics (10 atoms, 128 k-points, 130 bands, k·p interpolation between the k-points): 2.2 min on 4 vCPUs (Intel Xeon).", "r²SCAN+rVV10 single point with independent-particle optics (10 atoms, 128 k-points, 1 k-point for the optics, 14 empty bands): 70 s on 4 vCPUs (Intel Xeon).", "Together these used 31 vCPU-minutes."]}}